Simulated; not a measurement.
{"series": "Loss of a proton from Ta(V) with 1 × oxalate, at a net charge of q", "what_changes": "the net charge q, by protons", "about": "These values are gathered from the members' own records, and the series may have further members that aren't given here. A pair of members is compared in the methods that have both. The methods disagree on it if two put it in opposite orders, each by more than any stated margin, and it's otherwise too close to tell if one is within that margin. Signs are counted likewise. A percentage is null where the mean size is within the margin. Agreement between methods doesn't show that they're right.", "quantities": [{"quantity": "pKa, with 12 outer waters", "methods_and_checks": ["Single points in def2-TZVPD and SMD water, with any CCSD(T) in a local approximation (DLPNO) and near its basis limit, on B3LYP-D4's structures and vibrations of the lowest forms that a learned potential proposed, at 25 °C. Any CCSD(T) has ωB97M-V's outer waters. All methods share their arrangements, which scatter by about 6 kJ/mol a solute, so small differences between members may be chance. Against 183 pKa values of complexes and oxoacids that were measured, or follow from measured constants, ωB97M-V's values with 12 outer waters were 1.6 powers of ten off on average (26% of their mean size), with a mean error of −0.3. The other methods' average misses were: PBE0-D3(BJ) 2.2, r²SCAN-D4 2.6, CCSD(T) 2.1 (on 81). Between like-charged cases that differ only in the ion or the ligand, the 1548 changes were off by 55% of their measured mean size, and 90% of the 1221 of a power of ten or more had the right sign. Within one oxidation state, the 563 changes were off by 80% of their measured mean size, and 85% of the 362 of a power of ten or more had the right sign. The check of ωB97M-V, whose marks were 2 powers of ten, 50% and 85%, was missed. ", "The local approximation can err more for a metal's oxo ions than for other species. On seven such reactions it was within 0.04 eV of canonical CCSD(T) for four, and off by 1.0, 2.2 and 2.3 powers of ten for the rest, the last being for HMnO₄'s pKa with no outer waters, which it puts at −2.0 against the canonical −4.3 (about 50% off)."], "members": [{"member": "q = 0", "note": "[Ta(C₂O₄)(OH)₃(H₂O)] ⇌ [Ta(C₂O₄)(OH)₄]⁻ + H⁺.", "ωB97M-V": -0.3, "PBE0-D3(BJ)": -0.5, "r²SCAN-D4": -1.2, "CCSD(T)": 1.0}, {"member": "q = −1", "note": "[Ta(C₂O₄)(OH)₄]⁻ ⇌ [TaO(C₂O₄)(OH)₃]²⁻ + H⁺.", "ωB97M-V": 8.3, "PBE0-D3(BJ)": 7.3, "r²SCAN-D4": 7.7, "CCSD(T)": 5.9}], "agreement": {"margin": 0.5, "all methods": {"on_each_member's_sign": {"agree": 1, "disagree": 1}, "on_each_pair's_order": {"agree": 1, "disagree": 0}}, "PBE0-D3(BJ) against ωB97M-V": {"on_each_member's_sign": {"agree": 1, "disagree": 0, "too_close_to_tell": 1}, "on_each_pair's_order": {"agree": 1, "disagree": 0}, "mean_difference": -0.6, "mean_absolute_difference_as_percent_of_the_mean_size": 14.0, "mean_absolute_difference_in_changes_between_members_as_percent_of_their_mean_size": 9.3}, "r²SCAN-D4 against ωB97M-V": {"on_each_member's_sign": {"agree": 1, "disagree": 0, "too_close_to_tell": 1}, "on_each_pair's_order": {"agree": 1, "disagree": 0}, "mean_difference": -0.75, "mean_absolute_difference_as_percent_of_the_mean_size": 17.4, "mean_absolute_difference_in_changes_between_members_as_percent_of_their_mean_size": 3.5}, "CCSD(T) against ωB97M-V": {"on_each_member's_sign": {"agree": 1, "disagree": 0, "too_close_to_tell": 1}, "on_each_pair's_order": {"agree": 1, "disagree": 0}, "mean_difference": -0.55, "mean_absolute_difference_as_percent_of_the_mean_size": 43.0, "mean_absolute_difference_in_changes_between_members_as_percent_of_their_mean_size": 43.0}}}, {"quantity": "pKa, with no outer waters", "methods_and_checks": ["Single points in def2-TZVPD and SMD water, with any CCSD(T) in a local approximation (DLPNO) and near its basis limit, on B3LYP-D4's structures and vibrations of the lowest forms that a learned potential proposed, at 25 °C. Each species' form was chosen by ωB97M-V, allowing for outer waters, and so needn't be its lowest without them, or in another method. Against 184 pKa values of complexes and oxoacids that were measured, or follow from measured constants, ωB97M-V's values with no outer waters were 3.7 powers of ten off on average (61% of their mean size), with a mean error of −1.6. The other methods' average misses were: PBE0-D3(BJ) 3.7, r²SCAN-D4 3.6, LC-ωPBE-D3(BJ) 3.8, CCSD(T) 4.3 (on 98). Between like-charged cases that differ only in the ion or the ligand, the 1583 changes were off by 91% of their measured mean size, and 87% of the 1256 of a power of ten or more had the right sign. Within one oxidation state, the 564 changes were off by 118% of their measured mean size, and 85% of the 363 of a power of ten or more had the right sign. The check of ωB97M-V, whose marks were 2 powers of ten, 50% and 85%, was missed. ", "The local approximation can err more for a metal's oxo ions than for other species. On seven such reactions it was within 0.04 eV of canonical CCSD(T) for four, and off by 1.0, 2.2 and 2.3 powers of ten for the rest, the last being for HMnO₄'s pKa with no outer waters, which it puts at −2.0 against the canonical −4.3 (about 50% off)."], "members": [{"member": "q = 0", "note": "[Ta(C₂O₄)(OH)₃(H₂O)] ⇌ [Ta(C₂O₄)(OH)₄]⁻ + H⁺.", "ωB97M-V": -0.4, "PBE0-D3(BJ)": 2.1, "r²SCAN-D4": 0.8, "LC-ωPBE-D3(BJ)": 2.0, "CCSD(T)": 2.5}, {"member": "q = −1", "note": "[Ta(C₂O₄)(OH)₄]⁻ ⇌ [TaO(C₂O₄)(OH)₃]²⁻ + H⁺.", "ωB97M-V": 5.9, "PBE0-D3(BJ)": 8.8, "r²SCAN-D4": 8.1, "LC-ωPBE-D3(BJ)": 8.9, "CCSD(T)": 5.2}], "agreement": {"margin": 0.5, "all methods": {"on_each_member's_sign": {"agree": 1, "disagree": 0, "too_close_to_tell": 1}, "on_each_pair's_order": {"agree": 1, "disagree": 0}}, "PBE0-D3(BJ) against ωB97M-V": {"on_each_member's_sign": {"agree": 1, "disagree": 0, "too_close_to_tell": 1}, "on_each_pair's_order": {"agree": 1, "disagree": 0}, "mean_difference": 2.7, "mean_absolute_difference_as_percent_of_the_mean_size": 85.7, "mean_absolute_difference_in_changes_between_members_as_percent_of_their_mean_size": 6.3}, "r²SCAN-D4 against ωB97M-V": {"on_each_member's_sign": {"agree": 1, "disagree": 0, "too_close_to_tell": 1}, "on_each_pair's_order": {"agree": 1, "disagree": 0}, "mean_difference": 1.7, "mean_absolute_difference_as_percent_of_the_mean_size": 54.0, "mean_absolute_difference_in_changes_between_members_as_percent_of_their_mean_size": 15.9}, "LC-ωPBE-D3(BJ) against ωB97M-V": {"on_each_member's_sign": {"agree": 1, "disagree": 0, "too_close_to_tell": 1}, "on_each_pair's_order": {"agree": 1, "disagree": 0}, "mean_difference": 2.7, "mean_absolute_difference_as_percent_of_the_mean_size": 85.7, "mean_absolute_difference_in_changes_between_members_as_percent_of_their_mean_size": 9.5}, "CCSD(T) against ωB97M-V": {"on_each_member's_sign": {"agree": 1, "disagree": 0, "too_close_to_tell": 1}, "on_each_pair's_order": {"agree": 1, "disagree": 0}, "mean_difference": 1.1, "mean_absolute_difference_as_percent_of_the_mean_size": 57.1, "mean_absolute_difference_in_changes_between_members_as_percent_of_their_mean_size": 57.1}}}]}